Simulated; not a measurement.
{"formula": "Sc12Co5Bi", "space_group": "Immm", "property": "relaxed structure and formation energy", "method": {"name": "r²SCAN", "program": "dft", "known_error": "On magnetic metals in our tests, it missed measured formation enthalpies by 0.08 eV per atom and volumes by 2% on average. Its competing phases and elements may have used any of our builds. Put on one zero, their energies agreed within 0.13 meV per atom in nine of ten, but about one magnetic run in fifty ended in another state."}, "notes": ["A learned potential took the relaxation's first steps, and DFT finished it. No distortion of lower symmetry was looked for, except any that an order of spins or orbitals brings, so the crystal may be unstable against one.", "The values with spin–orbit coupling rest on a further run, with no atom moved and the spins started along c. All the others leave it out.", "The hull is built from a list of measured and predicted phases of these elements, in the same method. Most of those were relaxed by a learned potential and then loosely by DFT, which in a few left the potential's cell as it was.", "In our tests the cohesive energies of 22 transition metals missed by 0.4 eV per atom on average, and a compound carries its elements' errors in proportion.", "Without spin–orbit coupling, which lowers free atoms of Tl, Pb, Bi and Po, the cohesive energy is too high.", "The states at the Fermi level are averaged over about 0.1 eV.", "A label such as Sc1 counts that element's sites, in the structure's order.", "The formation energy is relative to hcp Sc (ferromagnetic in r²SCAN, unlike the real metal; the moments lower that metal by about 40 meV per Sc atom), ferromagnetic fcc Co (lower in r²SCAN than its usual form) and rhombohedral Bi.", "Our list of phases has no other structure of this formula, so none was compared.", "r²SCAN puts the magnetic metals Cr, Fe and Co too low in energy beside many of their compounds, so one that has been made can seem unstable, most of all where that element is among its competing phases. In our tests, the formation energies of CoSb, Co₂P, Zr₂Co, HfCo₂, FeGe, FeSi and Cr₃Si lay about 0.1 to 0.2 eV per atom above measured ones, but those of Pt's alloys with Cr or Fe (CrPt₃, FePt, FePt₃ and Fe₃Pt) lay about as far below.", "r²SCAN can give a metal moments that are too large, or that the real one lacks, and can choose the wrong order."], "caution": "Some of these results are doubtful; see the notes after them.", "structure": {"cell": {"a": 8.789, "b": 8.761, "c": 9.205}, "sites": [["Sc", "8l", 0, 0.305, 0.3112], ["Sc", "8m", 0.202, 0, 0.2171], ["Sc", "8n", 0.1823, 0.2776, 0], ["Co", "2a", 0, 0, 0], ["Co", "4e", 0.3689, 0, 0], ["Co", "4j", 0.5, 0, 0.384], ["Bi", "2c", 0.5, 0.5, 0]], "relaxed_in": "r²SCAN", "before_relaxation": {"source": "a calculated one from the Open Quantum Materials Database", "space_group": "Immm", "cell": {"a": 8.722, "b": 8.749, "c": 9.258}, "sites": [["Sc", "8l", 0, 0.3062, 0.3123], ["Sc", "8m", 0.1976, 0, 0.2165], ["Sc", "8n", 0.1831, 0.2783, 0], ["Co", "2a", 0, 0, 0], ["Co", "4e", 0.3613, 0, 0], ["Co", "4j", 0.5, 0, 0.3822], ["Bi", "2c", 0.5, 0.5, 0]]}}, "values": {"formation_energy_eV_per_atom": -0.284, "energy_above_hull_meV_per_atom": 0, "cohesive_energy_eV_per_atom": 4.41, "band_gap_eV": 0.0, "states_at_fermi_level_per_eV_per_atom": 0.61, "unenhanced_sommerfeld_coefficient_mJ_per_K2_per_mol_of_atoms": 1.43, "density_g_per_cm3": 4.89, "volume_Å3_per_atom": 19.69, "magnetic_order": "antiferromagnetic", "kind_of_order_is_decided_in_this_method": false, "net_moment_μB_per_formula_unit": 0.0, "formation_energy_with_spin_orbit_eV_per_atom": -0.279, "band_gap_with_spin_orbit_eV": 0.0, "states_at_fermi_level_with_spin_orbit_per_eV_per_atom": 0.61, "dimensions_of_bonding": 3, "is_polar": false, "nearest_neighbours_Å": {"Co–Co": 2.14, "Sc–Co": 2.48, "Sc–Bi": 3.15}, "neighbours": {"Sc1": "3 Co (1 at 2.48 and 2 at 2.70 Å), 10 Sc at 3.14 to 3.48 Å and 1 Bi at 3.19 Å", "Sc2": "3 Co (1 at 2.48, 1 at 2.67 and 1 at 3.04 Å, the nearest two 78° apart), 9 Sc at 3.14 to 3.55 Å and 1 Bi at 3.15 Å", "Sc3": "4 Co (2 at 2.74, 1 at 2.91 and 1 at 2.93 Å), 9 Sc at 3.15 to 3.41 Å and 1 Bi at 3.41 Å", "Co1": "8 Sc (4 at 2.67 and 4 at 2.91 Å)", "Co2 and Co3": "1 Co at 2.14 to 2.30 Å and 8 Sc at 2.48 to 3.04 Å", "Bi": "12 Sc (4 at 3.15, 4 at 3.19 and 4 at 3.41 Å) [icosahedron]"}, "lowest_mixture_of_other_formulas": [{"formula": "ScCo", "space_group": "Pm-3m", "share_of_atoms": 0.556, "formation_energy_eV_per_atom": -0.295, "structure_is_from": "the Materials Project"}, {"formula": "Sc", "share_of_atoms": 0.278}, {"formula": "Sc2Bi", "space_group": "P4/nmm", "share_of_atoms": 0.167, "formation_energy_eV_per_atom": -0.66, "structure_is_by_analogy": true}], "energy_above_that_mixture_meV_per_atom": -10}, "notes_on_the_results": {"notes": ["The relaxed crystal is itself among the listed phases, one from OQMD.", "The magnetic order is undecided, since the lowest states are too close to rank with confidence."]}, "run_times": {"relaxation_and_ground_state": ["The learned potential PET-OMat, first guess at the structure, which DFT may not use (18 atoms): 8 s on 4 vCPUs (AMD EPYC).", "r²SCAN single point, 2 runs (18 atoms): 13 s (5×5×5 k-mesh, light settings) and 93 s (3×3×3 k-mesh, spin-polarised) on 4 vCPUs.", "r²SCAN single point, 16 runs (spin-polarised): from 28 s (18 atoms, 192 k-points, light settings) to 5.5 min (72 atoms, 48 k-points, light settings) on 16 vCPUs, summing to 27 min.", "r²SCAN relaxation, 2 runs (spin-polarised): 70 s (18 atoms, 108 k-points, 9 steps) and 91 s (36 atoms, 63 k-points, 8 steps) on 16 vCPUs (AMD EPYC).", "r²SCAN single point with band energies (36 atoms, 128 k-points, bands at 103 k-points, spin-polarised): 2.9 min on 16 vCPUs (AMD EPYC).", "r²SCAN single point with density of states (36 atoms, 30 k-points, 240-point k-mesh for the density of states, spin-polarised): 63 s on 16 vCPUs (AMD EPYC).", "r²SCAN+SOC single point with density of states (36 atoms, 30 k-points, 240-point k-mesh for the density of states): 5.5 min on 16 vCPUs (AMD EPYC).", "Together these used 11 vCPU-hours."]}}